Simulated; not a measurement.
{"reaction": "BiEt → Bi + Et", "what": "Loss of Et from ethylbismuth as a radical, in the gas", "ligands": {"Et": "ethyl"}, "about": "Each species is calculated as one uncharged molecule in vacuum, in its lowest form found, whatever its form in a real solid, liquid or vapour. Molecules are chosen to fill series, and some have never been made.", "series": ["Loss of Et from MEt as a radical, in the gas", "Loss of X from BiX as a radical, in the gas", "Loss of Et from BiEtₙ as a radical, in the gas"], "method": {"program": "The DFT code, in Gaussian basis sets, with all electrons and scalar relativity (X2C).", "structures": "Shapes, conformers and spins were searched with the learned potential OrbMol-v2. The lowest few of each spin were then relaxed in PBE0-D3(BJ), which also gave the harmonic vibrations. That used x2c-TZVPPall on C and H, and the energies' basis on other atoms.", "energies": "Single points on those structures, each with a search for lower electronic states, in x2c-TZVPPall (quadruple zeta from K on) with added diffuse functions, and with no counterpoise correction. Open shells are unrestricted, and so is a singlet where that lowers it. Each species has the spin that is lowest in ωB97M-V, which is the main method. ωB97M(2) is a double hybrid.", "CCSD(T)": "On restricted Hartree–Fock orbitals, in x2c-TZVPPall, plus MP2's change on going to x2c-QZVPPall with added diffuse functions. Hf to Hg instead have cc-pwCVTZ-PP and cc-pwCVQZ-PP, with core potentials. The valence is correlated, with any shells just under it, and the rest is frozen. It isn't extrapolated to a complete basis.", "thermal_terms": "An ideal gas at 1 bar, of rigid rotors with PBE0-D3(BJ)'s unscaled harmonic vibrations. The entropy of modes under about 100 cm⁻¹ is damped by Grimme's formula. Only one conformer counts, so entropies and free energies of floppy molecules are rough. All the methods share these terms, and the spin–orbit shift.", "charges_and_bond_orders": "Intrinsic charges and spin populations come from the DFT code's own form of intrinsic atomic orbitals, and bond orders are Wiberg–Mayer indices in similar orbitals.", "spin_orbit_coupling": "Its shift is that of self-consistent two-component PBE0, in a triple-zeta basis with spin–orbit core potentials on heavy atoms. A light degenerate radical has its first-order lowering instead, and a free F, Cl or Br atom has its hydride's shift plus that lowering (an atom's from the DFT code's built-in PBE atom)."}, "check_against_measurements": "This reaction counts as unchecked, as the check had too few cases like it. On 36 measured main-group bond enthalpies (nearly all to H, halogens or alkyls, and none of them to Ga or In), ωB97M-V is off by a mean of 10 kJ/mol (3.1%), and passes the marks that were set beforehand.", "check_of_the_search": "Of 139 random reactions that were searched again, with 2.5 times the effort and other random starts, 0 of 263 species and 2 of 32 saddles came out over 4 kJ/mol lower. The largest fall in a barrier was 41 kJ/mol (13%). The reaction enthalpies moved by a mean of 0.1 kJ/mol (0.04%). That leaves out 1 whose repeat hadn't ended.", "products_less_reactants": {"enthalpy_at_298_K_kJ_per_mol": {"ωB97M-V": 151.6, "PBE0-D3(BJ)": 150.9, "r²SCAN-D4": 136.9, "ωB97M(2)": 154.9, "CCSD(T)": 149.9}, "agreement": "The 5 values agree on its sign. They span 18 kJ/mol, or 12% of ωB97M-V's.", "its_parts_kJ_per_mol": {"ωB97M-V electronic energy": 176.7, "spin–orbit shift": -17.5, "PBE0-D3(BJ) zero-point energy": -12.4, "heating to 298 K": 4.8}, "PBE0-D3(BJ)_entropy_at_298_K_J_per_mol_K": 128, "ωB97M-V_Gibbs_energy_at_1_bar_kJ_per_mol": {"298 K": 114, "500 K": 88, "700 K": 62}, "D3(BJ)_dispersion's_part_of_PBE0's_value_kJ_per_mol": 7.6}, "the_broken_bond_in_PBE0-D3(BJ)": {"ligand": "Et", "distances_Å": {"Bi–C": 2.271}, "bond_order": 0.96, "relaxed_force_constant_N_per_m": 165, "ligand's_intrinsic_charge_e": -0.19, "ligand's_Bader_charge_e": -0.28, "electronic_energy_to_part_the_unrelaxed_fragments_kJ_per_mol": 204, "their_relaxation_afterwards_kJ_per_mol": {"the rest": 0, "the ligand": -28}}, "ceilings_on_the_rate": {"method": "A rough ceiling, as no path was searched: the equilibrium constant, times the rate at which the two products would rejoin if every collision of hard spheres 5 Å across did so, and at most kT/h. A barrier to rejoining, a change of spin or the need to line up makes the real rate lower, perhaps by powers of ten. It's the forward rate alone, in the high-pressure limit, so a small molecule at a reactor's pressure can be far slower, and a surface far faster. The rates aren't checked against measurements, and an error of 10 kJ/mol changes one 8-fold at 300 °C. The methods share their entropies, whose error can be tenfold too, and isn't in the spread.", "200 °C": {"log10_of_the_rate_per_s": {"ωB97M-V": -0.2, "PBE0-D3(BJ)": -0.1, "r²SCAN-D4": 1.4, "ωB97M(2)": -0.6, "CCSD(T)": 0.0}, "spread_across_methods_in_powers_of_ten": 2.0, "in_ωB97M-V": {"set_by": "the products' parting", "ΔH_kJ_per_mol": 153, "log10_of_the_prefactor_of_exp(−ΔH/RT)_per_s": 16.7}}, "300 °C": {"log10_of_the_rate_per_s": {"ωB97M-V": 2.7, "PBE0-D3(BJ)": 2.8, "r²SCAN-D4": 4.0, "ωB97M(2)": 2.4, "CCSD(T)": 2.9}, "spread_across_methods_in_powers_of_ten": 1.6, "in_ωB97M-V": {"set_by": "the products' parting", "ΔH_kJ_per_mol": 153, "log10_of_the_prefactor_of_exp(−ΔH/RT)_per_s": 16.7}}, "400 °C": {"log10_of_the_rate_per_s": {"ωB97M-V": 4.7, "PBE0-D3(BJ)": 4.8, "r²SCAN-D4": 5.9, "ωB97M(2)": 4.5, "CCSD(T)": 4.9}, "spread_across_methods_in_powers_of_ten": 1.4, "in_ωB97M-V": {"set_by": "the products' parting", "ΔH_kJ_per_mol": 153, "log10_of_the_prefactor_of_exp(−ΔH/RT)_per_s": 16.6}}}, "species": [{"species": "BiEt", "name": "ethylbismuth", "formula": "C2H5Bi", "spin": "triplet", "⟨S²⟩_in_ωB97M-V": 2.005, "spins_tried": ["singlet", "triplet"], "starts_relaxed": {"by the learned potential": 34, "by DFT, until clearly higher": 6}, "in_PBE0-D3(BJ)": {"bonds_to_the_centre": [{"ligand": "Et", "count": 1, "distances_Å": {"Bi–C": 2.271}, "bond_order": 0.96, "relaxed_force_constant_N_per_m": 165, "ligand's_intrinsic_charge_e": -0.19}], "centre's_charge_e": {"intrinsic": 0.19, "Bader": 0.28}, "centre's_intrinsic_spin_population": 2.04, "dipole_moment_D": 0.53, "highest_filled_level_eV": -5.7, "orbital_gap_eV": 3.32, "zero_point_energy_kJ_per_mol": 168.3, "entropy_at_298_K_J_per_mol_K": 315, "strongest_harmonic_infrared_bands_[cm⁻¹,km/mol]": [[1187, 36], [1491, 12], [3028, 48], [3094, 23], [3129, 21]], "atoms_Å": "Bi 0.000 0.000 0.000; C -1.148 0.851 -2.850; C 0.131 0.300 -2.247; H -1.995 0.183 -2.679; H -1.409 1.822 -2.425; H -1.050 0.984 -3.932; H 0.976 0.970 -2.415; H 0.390 -0.672 -2.670"}}, {"species": "Bi", "name": "bismuth atom", "formula": "Bi", "spin": "quartet", "⟨S²⟩_in_ωB97M-V": 3.753, "spins_tried": ["doublet", "quartet"], "electronic_energies_of_other_low_spins_over_this_one_kJ_per_mol": {"broken-symmetry doublet (a mixture of spins, with ⟨S²⟩ = 1.76 in ωB97M-V)": {"ωB97M-V": 48.9, "PBE0-D3(BJ)": 59.1, "r²SCAN-D4": 55.4, "ωB97M(2)": 59.0}}, "in_PBE0-D3(BJ)": {"centre's_intrinsic_spin_population": 3.0, "dipole_moment_D": 0.0, "highest_filled_level_eV": -6.21, "orbital_gap_eV": 3.74, "zero_point_energy_kJ_per_mol": 0.0, "entropy_at_298_K_J_per_mol_K": 187, "atoms_Å": "Bi 0.000 0.000 0.000"}}, {"species": "Et", "name": "ethyl radical", "formula": "C2H5", "smiles": "[CH2]C", "spin": "doublet", "⟨S²⟩_in_ωB97M-V": 0.753}], "run_times": ["search over shapes, conformers and spins, with the learned potential OrbMol-v2, 2 runs (7 to 8 atoms): 14 to 25 s each on 4 vCPUs (AMD EPYC, Intel Xeon).", "PBE0-D3(BJ) relaxations and vibrations, in the DFT code, 3 runs (1 to 8 atoms): 20 to 461 s each on 4 vCPUs (AMD EPYC).", "single points in four functionals, with PBE0's charges and bond orders, in the DFT code, 4 runs (1 to 8 atoms): 11 to 87 s each on 4 vCPUs (AMD EPYC).", "PBE0 single points without and with spin–orbit coupling, in the DFT code, 3 runs (1 to 8 atoms): 6 to 28 s each on 4 vCPUs (AMD EPYC).", "CCSD(T) in a triple-zeta basis, and MP2 in a quadruple-zeta one, in the DFT code (8 atoms): 106 s on 8 vCPUs (AMD EPYC).", "CCSD(T) in a triple-zeta basis, and MP2 in a quadruple-zeta one, in the DFT code, 2 runs (1 to 7 atoms): 9 to 10 s each on 4 vCPUs (AMD EPYC).", "PBE0-D3(BJ) single points of the two unrelaxed fragments, in the DFT code (1 atoms): 7 s on 4 vCPUs (AMD EPYC)."]}